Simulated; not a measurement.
{"formula": "Hf2Mn", "space_group": "P-3m1", "property": "optical response and colour of a metal", "method": {"name": "r²SCAN", "program": "dft", "known_error": "In our tests on 21 metals, its reflectance near 633 nm missed the measured one by 4 percentage points in the median, but by 19 to 28 in copper, TiN and AuAl₂, and in an earlier test by 38 in VN."}, "notes": ["The spectrum is that of independent particles, without local fields or spin–orbit coupling. The free electrons' damping isn't calculated, but taken as 0.1 eV. The transitions between bands are smeared by 0.1 eV, and their lifetimes, which would smooth peaks and dips, are left out.", "A reflectance is a flat surface's at normal incidence, and the colour is that of its mirror reflection in daylight. They and ε are means over polarisations. The film is free-standing and has that mean ε, and the sunlight is AM1.5G. The sphere is far smaller than the wavelength, and a value for a range is a mean over photon energy.", "These are the figures of the magnetic order that is given, and can change much with that order. The plasma energy and colour can be far off if the moments are false.", "The lowest plasmon is taken as the first energy at which ε₁ rises through zero with an ε₂ under 2, or under 5 if that zero is sharp. The strongest peak of energy loss can lie far higher. Over 8 eV ε₁ often grazes zero, so the plasmon can be many eV wide, and another zero could have counted. Its energy hasn't been tested against measurement.", "The remaining notes are on the crystal's structure and ground state.", "r²SCAN can give a metal moments that are too large, or that the real one lacks, and can choose the wrong order.", "r²SCAN's large moments on Mn made several metals' volumes over 5% too large in our tests."], "caution": "The crystal's structure or ground state is in some doubt; see the notes after the results.", "values": {"unscreened_plasma_energy_of_free_electrons_eV": 1.72, "least_unscreened_plasma_energy_over_polarisations_eV": 1.54, "polarisation_of_plasmon_and_onset": "across c", "lowest_plasmon_eV": 17.04, "interband_onset_eV": null, "reflectance_percent": {"450 nm": 48, "550 nm": 54, "633 nm": 59, "650 nm": 60}, "permittivity_at_633_nm": {"ε1": -4.5, "ε2": 21}, "interband_ε2": {"0.5 eV": 88, "0.75 eV": 78, "1 eV": 48, "1.25 eV": 34, "1.5 eV": 32, "2 eV": 20, "3 eV": 15, "5 eV": 9.9}, "plasmonic_quality_−ε1/ε2_at_633_nm": 0.21, "colour_CIELAB": {"L*": 79, "a*": 1, "b*": 5, "C*": 5}, "sunlight_absorbed_by_an_opaque_piece_percent": 40, "daylight_through_a_10_nm_film_percent": 24, "width_of_hyperbolic_range_eV": 0.0, "absorption_of_a_small_sphere_in_water_um2_per_um3": {"400 to 700 nm": 15, "700 to 1350 nm": 4.2}, "mean_interband_ε2_from_800_to_2500_nm": 54}, "structure": {"cell": {"a": 4.702, "c": 3.043}, "sites": [["Hf", "2d", "1/3", "2/3", 0.27], ["Mn", "1a", 0, 0, 0]], "relaxed_in": "r²SCAN", "starting_structure": "a guess, made by putting other elements into a known structure and scaling its cell"}, "ground_state": {"method": "r²SCAN", "program": "dft", "energy_above_hull_meV_per_atom": 182, "magnetic_order": "antiferromagnetic"}, "notes_on_the_results": {"notes": ["The free electrons' plasma energy is 1.72 eV (1.8 across c and 1.5 along c). The plasmon is given for light polarised across c, where the crystal conducts best. That polarisation's ε₁ first rises through zero at 2.61 eV, but with an ε₂ of 14 that is too damped to count as a plasmon. The lowest zero that is sharp, or has little loss, is the plasmon at 17.04 eV.", "For light polarised across c, the ε₂ of the transitions between bands is already over 1 at 0.3 eV, the lowest energy that is looked at, so no onset is given. A clear window, in which it stays under 1 just above the plasmon, is looked for only where the plasmon lies under 5 eV.", "The absorption of a small sphere of it in water has no strong, clear peak between 0.5 and 5 eV, but rises to 53 μm² per μm³ by 5 eV. The sphere's plasmon needs ε₁ near −3.5 and a small ε₂.", "From 1.06 eV to 1.74 eV, ε₁ is negative for one polarisation and positive for another, and that is the widest of several such stretches. But to count as hyperbolic it has to be larger in size than ε₂ in both, and no such range is 0.05 eV wide. Within that stretch it comes nearest at 1.53 eV, where ε is −4.5 + 31i across c and 4.7 + 32i along c.", "The remaining notes are on the crystal's structure and ground state.", "Another structure of this formula, one from the Materials Project in space group Fd-3m, lies 145 meV per atom below the crystal."]}, "run_times": {"this_property": ["r²SCAN single point with independent-particle optics (6 atoms, 864 k-points, 133 bands, k·p interpolation between the k-points, spin-polarised): 3.5 min on 4 vCPUs (Intel Xeon)."]}}